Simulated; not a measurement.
{"formula": "Cu3Pt3Se8", "space_group": "R-3m", "property": "electric field gradients and quadrupole couplings", "method": {"name": "r²SCAN", "program": "dft", "known_error": "In our tests on 74 crystals, none a known magnet or with a U, 83 quadrupole couplings lay typically 10% from the measured ones, but small ones can be far off, and in four salts with nearly degenerate d orbitals Fe's Mössbauer splittings were mostly 1.6 to 3 times too large."}, "notes": ["Spin–orbit coupling is left out, which can move the gradients at and beside Pt. In our tests it moved some heavy elements' by next to nothing, and Bi's in Bi₂Se₃ by over half.", "The gradients are those of the magnetic state, whose order, uneven filling of the orbitals or slight distortion can give a site a gradient or an asymmetry that the structure's symmetry forbids. An NQR line leaves out the hyperfine field of that order, which would split it."], "caution": "Some of these results are doubtful; see the notes after them.", "values": {"sites": null}, "structure": {"cell": {"a": 7.455, "c": 18.395}, "sites": [["Cu", "3a", 0, 0, 0], ["Cu", "6c", 0, 0, 0.4255], ["Pt", "9d", 0.5, 0, 0.5], ["Se", "6c", 0, 0, 0.2378], ["Se", "18h", 0.1528, 0.8472, 0.0887]], "relaxed_in": "r²SCAN", "starting_structure": "a calculated one from the Alexandria database"}, "ground_state": {"method": "r²SCAN", "program": "dft", "energy_above_hull_meV_per_atom": 29, "magnetic_order": "antiferromagnetic", "kind_of_order_is_decided_in_this_method": false}, "notes_on_the_results": {"notes": ["The gradients are for atoms at rest. Vzz is the tensor's principal value of largest size, in 10²¹ V/m², and η its asymmetry. C_Q is the size of eQVzz/h, for ⁶³Cu, which has spin 3/2 and Q = −220 mb (Stone, IAEA, INDC(NDS)-0833, 2021). A site's number counts its element's sites in the structure's order. None is given as a value, since a gradient at Cu didn't settle.", "The gradient at Cu1 didn't settle, since its Vzz of about +0.48 changes by 0.15 on a coarser mesh of k-points.", "At Cu2, Vzz = +6.33 along c and η = 0, so ⁶³Cu has C_Q = 33.7 MHz and its NQR line at 16.8 MHz.", "By Löwdin's projections, Cu2's d orbitals hold 9.75 electrons, and dxy + dx²−y² − (dxz + dyz)/2 − dz² is −0.09, with z along the axis of Vzz. These counts move charge from anions to cations, so they compare only between sites with like neighbours, and to about 0.03 electron. A positive imbalance makes Vzz more positive, but uneven p orbitals, which aren't counted, often outweigh it.", "Vzz at other sites: Pt +7.08 (with η = 0.95, so of unsure sign), Se1 −8.57, Se2 −15.2. Vzz at Pt is unsure, since it's what is left of large parts that cancel, on which our codes have disagreed.", "At another element's site that isn't called unsure, a coarser mesh of k-points may change the gradient by up to a quarter, or by 0.04 × 10²¹ V/m² where it is small.", "The remaining notes are on the crystal's structure and ground state.", "The magnetic order is undecided, since the lowest states are too close to rank with confidence. Only some starts reach its moments, and DFT often gives such a metal moments that the real one lacks, so this one's may not be real."]}, "run_times": {"this_property": ["r²SCAN single point with electric field gradients, 2 runs (28 atoms, spin-polarised): 96 s (98 k-points) and 2.4 min (192 k-points) on 16 vCPUs (AMD EPYC).", "r²SCAN single point (28 atoms, 200 k-points, spin-polarised): 3.9 min on 16 vCPUs (AMD EPYC).", "Together these used 2.1 vCPU-hours."]}}